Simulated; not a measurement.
{"formula": "La2Ag2Al3", "space_group": "C2/m", "property": "relaxed structure and formation energy", "method": {"name": "r²SCAN", "program": "dft", "known_error": "On alloys and other crystals with few anions or none in our tests, it missed measured formation enthalpies by 0.05 eV per atom and volumes by 1.5% on average. Its competing phases and elements may have used any of our builds. Put on one zero, their energies agreed within 0.13 meV per atom in nine of ten, but about one magnetic run in fifty ended in another state."}, "notes": ["A learned potential took the relaxation's first steps, and DFT finished it. No distortion of lower symmetry was looked for, except any that an order of spins or orbitals brings, so the crystal may be unstable against one.", "The hull is built from a list of measured and predicted phases of these elements, in the same method. Most of those were relaxed by a learned potential and then loosely by DFT, which in a few left the potential's cell as it was.", "In our tests the cohesive energies of 22 transition metals missed by 0.4 eV per atom on average, and a compound carries its elements' errors in proportion.", "The states at the Fermi level are averaged over about 0.1 eV.", "A label such as Al1 counts that element's sites, in the structure's order.", "The formation energy is relative to double hcp La, fcc Ag and fcc Al.", "Our list of phases has no other structure of this formula, so none was compared."], "values": {"formation_energy_eV_per_atom": -0.388, "energy_above_hull_meV_per_atom": 61, "cohesive_energy_eV_per_atom": 3.87, "band_gap_eV": 0.0, "states_at_fermi_level_per_eV_per_atom": 0.56, "unenhanced_sommerfeld_coefficient_mJ_per_K2_per_mol_of_atoms": 1.31, "density_g_per_cm3": 6.01, "volume_Å3_per_atom": 22.67, "magnetic_order": "none", "dimensions_of_bonding": 3, "is_polar": false, "nearest_neighbours_Å": {"Al–Al": 2.66, "Ag–Al": 2.72, "La–Ag": 3.19}, "neighbours": {"La": "5 Ag at 3.19 to 3.52 Å, 8 Al at 3.23 to 3.58 Å and 3 La (2 at 3.67 and 1 at 3.98 Å)", "Ag": "5 Al (2 at 2.72, 1 at 2.79 and 2 at 2.96 Å) and 5 La at 3.19 to 3.52 Å", "Al1": "2 Al at 2.66 Å (180° apart), 4 Ag at 2.96 Å and 6 La (2 at 3.46 and 4 at 3.54 Å)", "Al2": "2 Al at 2.66 and 2.67 Å, 3 Ag (2 at 2.72 and 1 at 2.79 Å) and 5 La (2 at 3.23, 2 at 3.41 and 1 at 3.58 Å)"}, "shortest_distances_of_other_pairs_Å": {"Ag–Ag": 3.71}, "lowest_mixture_of_other_formulas": [{"formula": "LaAgAl", "space_group": "Imm2", "share_of_atoms": 0.643, "formation_energy_eV_per_atom": -0.439, "structure_is_by_analogy": true}, {"formula": "LaAgAl3", "space_group": "Cmcm", "share_of_atoms": 0.357, "formation_energy_eV_per_atom": -0.469, "structure_is_from": "Alexandria"}], "energy_above_that_mixture_meV_per_atom": 61}, "structure": {"cell": {"a": 10.99, "b": 4.611, "c": 6.865, "beta": 114.16}, "sites": [["La", "4i", 0.3448, 0, 0.2179], ["Ag", "4i", 0.3545, 0, 0.7372], ["Al", "2a", 0, 0, 0], ["Al", "4i", 0.0941, 0, 0.4241]], "relaxed_in": "r²SCAN", "before_relaxation": {"source": "a calculated one from the Alexandria database", "space_group": "C2/m", "cell": {"a": 11, "b": 4.621, "c": 6.901, "beta": 114.05}, "sites": [["La", "4i", 0.3449, 0, 0.2198], ["Ag", "4i", 0.3547, 0, 0.7398], ["Al", "2a", 0, 0, 0], ["Al", "4i", 0.0945, 0, 0.4249]]}}, "notes_on_the_results": {"notes": ["No lower state came from starting with parallel or opposed spins."]}, "run_times": {"relaxation_and_ground_state": ["The learned potential PET-MAD, first guess at the structure, which DFT may not use (7 atoms): 9 s on 4 vCPUs (AMD EPYC).", "r²SCAN single point, 9 runs (7 atoms): from 6 s (200 k-points, light settings) to 32 s (200 k-points, spin-polarised, light settings) on 4 vCPUs, summing to 2.0 min.", "r²SCAN single point, 4 runs (14 atoms, spin-polarised, light settings): from 10 s to 20 s (both of those: 120 k-points) on 16 vCPUs, summing to 51 s.", "r²SCAN relaxation (7 atoms, 288 k-points, 6 steps): 9 s on 16 vCPUs (AMD EPYC).", "r²SCAN single point with band energies (7 atoms, 288 k-points, bands at 424 k-points): 21 s on 16 vCPUs (Intel Xeon).", "Together these used 30 vCPU-minutes."]}}